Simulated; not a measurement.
{"series": "added Br (1/3 for each (1×1) cell), on bare bcc (110) faces of the class: metal", "what_changes": "the material, and with it the slab's cell and thickness", "about": "These values are gathered from the members' own records, and the series may have further members that aren't given here. A pair of members is compared in the methods that have both. The methods disagree on it if two put it in opposite orders, each by more than any stated margin, and it's otherwise too close to tell if one is within that margin. Signs are counted likewise. A percentage is null where the mean size is within the margin. Agreement between methods doesn't show that they're right.", "quantities": [{"quantity": "the mean energy of 1/2 Br₂(g) → Br(surface), in eV", "methods_and_checks": ["r²SCAN+rVV10, on the lowest structures that a search on learned potentials and DFT's relaxations found. A mean or a change counts from the starting surface. RPBE and rev-vdW-DF2 are single points on the r²SCAN+rVV10 structures and lattice, and of those only rev-vdW-DF2 has dispersion. The cell keeps the untreated lattice, so a modified layer can be strained. Energies have no zero-point, thermal or spin–orbit terms, and none is a barrier. Against measurements, r²SCAN+rVV10 overbound atoms on metals by a mean 12% of their bonds (28% for halogens), where RPBE erred by 5%, and its shifts of levels were off by 38%. Both missed our marks."], "members": [{"member": "bare Mo(110), at 4.8 per nm²", "note": "The added atoms lie on the surface, and break none of its back bonds.", "r²SCAN+rVV10": -3.07, "RPBE": -2.31, "rev-vdW-DF2": -2.82}, {"member": "bare Nb(110), at 4.3 per nm²", "note": "The added atoms lie on the surface, and break none of its back bonds.", "r²SCAN+rVV10": -3.5, "RPBE": -2.67, "rev-vdW-DF2": -3.16}, {"member": "bare W(110), at 4.7 per nm²", "note": "The added atoms lie on the surface, and break none of its back bonds.", "r²SCAN+rVV10": -2.88, "RPBE": -2.12, "rev-vdW-DF2": -2.63}], "agreement": {"margin": 0.03, "all methods": {"on_each_member's_sign": {"agree": 3, "disagree": 0}, "on_each_pair's_order": {"agree": 3, "disagree": 0}}, "RPBE against r²SCAN+rVV10": {"on_each_member's_sign": {"agree": 3, "disagree": 0}, "on_each_pair's_order": {"agree": 3, "disagree": 0}, "mean_difference": 0.783, "mean_absolute_difference_as_percent_of_the_mean_size": 24.9, "mean_absolute_difference_in_changes_between_members_as_percent_of_their_mean_size": 11.3}, "rev-vdW-DF2 against r²SCAN+rVV10": {"on_each_member's_sign": {"agree": 3, "disagree": 0}, "on_each_pair's_order": {"agree": 3, "disagree": 0}, "mean_difference": 0.28, "mean_absolute_difference_as_percent_of_the_mean_size": 8.9, "mean_absolute_difference_in_changes_between_members_as_percent_of_their_mean_size": 14.5}}}, {"quantity": "the change of the work function, in eV", "methods_and_checks": ["r²SCAN+rVV10, on the lowest structures that a search on learned potentials and DFT's relaxations found. A mean or a change counts from the starting surface. RPBE and rev-vdW-DF2 are single points on the r²SCAN+rVV10 structures and lattice, and of those only rev-vdW-DF2 has dispersion. The cell keeps the untreated lattice, so a modified layer can be strained. Energies have no zero-point, thermal or spin–orbit terms, and none is a barrier. Against measurements, r²SCAN+rVV10 overbound atoms on metals by a mean 12% of their bonds (28% for halogens), where RPBE erred by 5%, and its shifts of levels were off by 38%. Both missed our marks."], "members": [{"member": "bare Mo(110), at 4.8 per nm²", "r²SCAN+rVV10": -0.24, "RPBE": -0.18, "rev-vdW-DF2": -0.28}, {"member": "bare Nb(110), at 4.3 per nm²", "r²SCAN+rVV10": -0.52, "RPBE": -0.42, "rev-vdW-DF2": -0.43}, {"member": "bare W(110), at 4.7 per nm²", "r²SCAN+rVV10": -0.63, "RPBE": -0.57, "rev-vdW-DF2": -0.62}], "agreement": {"margin": 0.03, "all methods": {"on_each_member's_sign": {"agree": 3, "disagree": 0}, "on_each_pair's_order": {"agree": 3, "disagree": 0}}, "RPBE against r²SCAN+rVV10": {"on_each_member's_sign": {"agree": 3, "disagree": 0}, "on_each_pair's_order": {"agree": 3, "disagree": 0}, "mean_difference": 0.0733, "mean_absolute_difference_as_percent_of_the_mean_size": 15.8, "mean_absolute_difference_in_changes_between_members_as_percent_of_their_mean_size": 10.3}, "rev-vdW-DF2 against r²SCAN+rVV10": {"on_each_member's_sign": {"agree": 3, "disagree": 0}, "on_each_pair's_order": {"agree": 3, "disagree": 0}, "mean_difference": 0.02, "mean_absolute_difference_as_percent_of_the_mean_size": 10.1, "mean_absolute_difference_in_changes_between_members_as_percent_of_their_mean_size": 33.3}}}]}